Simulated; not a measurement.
{"formula": "Ca2CrZrO6", "space_group": "P2_1/c", "property": "electronic permittivity and Born charges", "method": {"name": "HSE06 perturbation theory, with the ions held, on the structure from r²SCAN+U (U = 1 eV on Cr), in its magnetic order", "program": "dft", "known_error": "In our tests of HSE06 on 15 magnetic insulators, beside four in which it gave no value or didn't finish, the electronic permittivity was typically 6% from the measured one, and no crystal's mean error was much over 10%, except in two compounds of Eu, whose values were 20 and 51% too high."}, "notes": ["The indices and the reflectance, at normal incidence, hold well below the gap and above the vibrations, and the polarisability is by Clausius and Mossotti's relation. A single permittivity is a mean over directions, and the single index and the reflectance follow from the mean electronic permittivity. The principal indices are listed lowest first, and the birefringence is their spread.", "Tensors have x along a and y in the plane of a and b, and a Born tensor is that of the atom at its site's listed position, with a row for each direction of the field. An element's sites are numbered in the structure's order.", "The structure's stability wasn't tested in HSE06.", "The remaining notes are on the crystal's structure and ground state.", "r²SCAN+U can choose the wrong magnetic order, or give one to a crystal that really has none."], "caution": "Some of these results are doubtful; see the notes after them.", "values": {"electronic_permittivity": 4.95, "refractive_index": 2.22, "principal_refractive_indices": [2.193, 2.217, 2.264], "birefringence": 0.071, "reflectance_below_the_gap": 0.144, "electronic_polarisability_Å3_per_formula_unit": 15.9, "electronic_permittivity_tensor": [[4.92, 0, 0.02], [0, 4.81, 0], [0.02, 0, 5.12]], "born_charges_e": [{"site": "Ca", "mean": 2.4, "tensor": [[2.46, 0.27, -0.03], [0.03, 2.36, -0.03], [0.04, -0.12, 2.37]]}, {"site": "Cr", "mean": 5.65, "tensor": [[5.58, -0.39, -0.36], [-0.96, 5.24, 0.39], [0.62, 0.32, 6.12]]}, {"site": "Zr", "mean": 6.36, "tensor": [[6.23, 0.85, 0.96], [-0.2, 6.32, 0.01], [-0.64, -0.47, 6.52]]}, {"site": "O1", "mean": -2.66, "tensor": [[-3.03, 1.22, -0.03], [1.39, -3.15, -0.11], [0.08, -0.12, -1.8]]}, {"site": "O2", "mean": -2.85, "tensor": [[-3.4, -1.66, 0], [-1.64, -3.3, -0.01], [0.06, 0.07, -1.87]]}, {"site": "O3", "mean": -2.88, "tensor": [[-1.93, 0.03, -0.24], [0.18, -1.69, -0.14], [-0.18, -0.02, -5.02]]}]}, "structure": {"cell": {"a": 5.437, "b": 5.587, "c": 9.401, "beta": 124.96}, "sites": [["Ca", "4e", 0.2365, 0.0479, 0.7489], ["Cr", "2a", 0, 0, 0], ["Zr", "2d", 0.5, 0, 0.5], ["O", "4e", 0.1503, 0.2136, 0.451], ["O", "4e", 0.2357, 0.6966, 0.4553], ["O", "4e", 0.3252, 0.0259, 0.2371]], "relaxed_in": "r²SCAN+U (U = 1 eV on Cr)", "starting_structure": "a calculated one from the Alexandria database"}, "ground_state": {"method": "r²SCAN+U", "program": "dft", "energy_above_hull_meV_per_atom": 43, "magnetic_order": "ferromagnetic"}, "notes_on_the_results": {"notes": ["Where the gap without exact exchange is narrow or closed, as it is here, HSE06's electronic permittivity can be far off.", "The remaining notes are on the crystal's structure and ground state.", "In our tests on oxides of tetravalent or pentavalent Cr, so narrow a gap in r²SCAN with a U was typically a quarter of HSE06's. So it may be several times too narrow, though the only one that we could set against measurement was too wide."]}, "run_times": {"this_property": ["HSE06 single point (20 atoms, 36 k-points, spin-polarised): 7.7 min on 16 vCPUs (Intel Xeon).", "HSE06 DFPT permittivity and Born charges with their ground state (20 atoms, 36 k-points, further k-points of its own for the field's response, spin-polarised): 13 min on 32 vCPUs (Intel Xeon).", "Together these used 9.2 vCPU-hours."]}}